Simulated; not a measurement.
{"formula": "Ta2NbRuPt2", "space_group": "Pmma", "property": "plasma frequency and Fermi velocity", "method": {"name": "r²SCAN", "program": "The DFT code and BoltzTraP2 26.3.1", "known_error": "In our tests on 28 metals, its plasma frequencies missed the measured ones by 13% in the median and were mostly too high, most of all in the magnets Fe and FeSn, at 1.7 and 2.6 times the measured."}, "notes": ["BoltzTraP2 interpolated the bands from 4508 irreducible k-points. The sums over the Fermi surface are at 300 K, without spin–orbit coupling. The plasma frequency is Drude's, unscreened. All electrons are taken to have one mean free path λ, which isn't calculated. Correlations that make electrons heavier are left out.", "These are the figures of the magnetic order that is given, and can change much with that order.", "The remaining notes are on the crystal's structure and ground state.", "r²SCAN can give a metal moments that are too large, or that the real one lacks, and can choose the wrong order."], "structure": {"cell": {"a": 13.854, "b": 2.84, "c": 4.927}, "sites": [["Ta", "4i", 0.0928, 0, 0.1932], ["Nb", "2e", 0.25, 0, 0.8065], ["Ru", "2f", 0.25, 0.5, 0.3192], ["Pt", "4j", 0.0785, 0.5, 0.6865]], "relaxed_in": "r²SCAN", "starting_structure": "a calculated one from the Open Quantum Materials Database"}, "values": {"plasma_frequency_eV": 3.97, "rms_fermi_velocity_1e5_m_per_s": 3.77, "resistivity_times_mean_free_path_1e-16_ohm_m2": 13.2, "lowest_plasma_frequency_eV": 2.51, "highest_plasma_frequency_eV": 5.19, "resistivity_times_mean_free_path_along_best_axis_1e-16_ohm_m2": 8.4, "resistivity_times_mean_free_path_along_worst_axis_1e-16_ohm_m2": 28.3}, "ground_state": {"method": "r²SCAN", "program": "dft", "energy_above_hull_meV_per_atom": 109, "magnetic_order": "antiferromagnetic"}, "notes_on_the_results": {"notes": ["The plasma frequency is 5.19 eV along b, 3.76 along c and 2.51 along a, with a root mean square of 3.97. On their own k-mesh, these sums have 0.69 states per eV and atom at the Fermi level.", "The resistivity times λ is 8.40 × 10⁻¹⁶ Ω m² along b, 13.8 along c and 28.3 along a, with a harmonic mean of 13.2."]}, "run_times": {"this_property": ["r²SCAN single point with band energies, 42 runs (24 atoms, 240 k-points, spin-polarised): from 74 s (bands at 46 k-points) to 5.1 min (bands at 250 k-points) on 16 vCPUs, summing to 2.1 h.", "BoltzTraP2, band interpolation and Boltzmann transport, 5 runs (24 atoms): from 5 s (48 bands, 46 irreducible k-points) to 29 s (50 bands, 1,743 irreducible k-points) on 4 vCPUs (Intel Xeon), summing to 56 s.", "BoltzTraP2, band interpolation and Boltzmann transport (24 atoms, 50 bands, 4,508 irreducible k-points): 1.8 min on 32 vCPUs (AMD EPYC).", "Together these used 35 vCPU-hours."]}}